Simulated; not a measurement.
{"material": "amorphous Si₆₄B₃₆ oxide", "family": "silicate glasses and oxynitrides", "design": {"base": "Si", "second": "B", "second_percent": 36, "third": null, "third_percent": 0, "fourth": null, "fourth_percent": 0, "nitrogen": 0}, "nominal_atomic_percent": {"B": 12.77, "O": 64.54, "Si": 22.7}, "method": "One cell of this glass, which learned potentials quenched from the melt and DFT then relaxed. One cell's values scatter about the glass's. Springs kept the hot anions from pairing. So fast a quench leaves more disorder than a real glass has, and the composition may really crystallise or unmix. VASP then calculated the cells in r²SCAN+rVV10 at one k-point, without spin. A cell counts as relaxed if no force is over 0.15 eV/Å. A learned potential proposes how the ions follow a strain or a field, and directions in which it slides are pinned. That can leave one cell's modulus a fifth too high. The moduli are Voigt's averages, an upper bound. Neighbours are counted within 1.32 times the cation's usual distance to its three nearest anions, and their means are over the cations. The mean bond length averages each kind of bond's median. The formation energy is from the elements' crystals and molecules, whose runs had their own cutoff and k-meshes, with no correction. The electrons' responses are plain r²SCAN's. The spectrum is of independent electrons on a finer mesh, with the empty bands raised by HSE06's shift. Tauc's line is fitted where α is 30,000 to 200,000 per cm, and no gap is given where it ends well below the cells' lowest transitions. The index is at 633 nm, from ε∞ in a finite field, with that spectrum's dispersion.", "check_against_measurements": {"summary": "Against measurements on dense films and bulk glasses of oxides and oxynitrides, this method's mean error, and its root-mean-square error in a change, were: density 1% low and 5% (45 cases); Young's modulus 18% low and 21% (29 cases); index 1% high and 3% (34 cases); dielectric constant κ 3% low and 37% (76 cases); Tauc gap 13% low and 23% (31 cases, and 1 with no value). Over amorphous materials of all sorts, they were 1% high and 2% for 50 bond lengths, and 1% high and 13% for 53 coordination numbers. No formation energy or thermal conductivity was compared.", "properties": {"density": {"bar": "met", "least_change_taken_as_resolved": "12%"}, "Young's modulus": {"bar": "missed, with an error in a change of 21% (23% among films), against a bar of 11% and 64% for predicting no change", "least_change_taken_as_resolved": "26%"}, "refractive index": {"bar": "missed, with an error in a change of 4.1% among films, against a bar of 3.5% and 19% for predicting no change", "least_change_taken_as_resolved": "7%"}, "dielectric constant κ": {"bar": "missed, with an error in a change of 37% (45% among films), against a bar of 15% and 90% for predicting no change", "least_change_taken_as_resolved": "57%"}, "Tauc gap": {"bar": "missed, with an error in a change of 23%, against a bar of 9% and 39% for predicting no change", "least_change_taken_as_resolved": "26%"}, "mean bond length": {"bar": "missed, with an error in a change of 2.7% among films, against a bar of 2% and 22% for predicting no change", "least_change_taken_as_resolved": "4%"}, "mean coordination number": {"bar": "missed, with an error in a change of 13% (15% among films), against a bar of 10% and 69% for predicting no change", "least_change_taken_as_resolved": "17%"}}}, "atoms_in_the_cell": {"B": 12, "O": 64, "Si": 23}, "density_g_per_cm3": 2.137, "youngs_modulus_gpa": 54.583, "mean_coordination": 3.629, "mean_bond_length_angstrom": 1.547, "formation_energy_ev_per_atom": -2.83, "bulk_modulus_gpa": 32.025, "shear_modulus_gpa": 22.445, "failures": [], "structure_from_the_learned_potential": {"cubic_cell_side_angstrom": 11.18, "positions_angstrom": {"B": [[9.076, 3.34, 10.796], [7.571, 10.782, 5.81], [4.909, 2.936, 10.23], [0.593, 8.735, 1.168], [4.902, 0.991, 8.589], [3.504, 7.94, 11.074], [9.61, 7.702, 0.571], [10.725, 10.364, 8.233], [2.257, 10.035, 10.921], [2.008, 5.994, 0.019], [7.607, 8.332, 1.666], [10.325, 1.63, 0.64]], "O": [[11.084, 3.198, 7.053], [2.203, 5.823, 3.164], [8.771, 3.177, 5.826], [4.424, 2.019, 9.343], [0.596, 6.661, 8.968], [9.771, 6.382, 0.831], [6.829, 10.31, 6.855], [4.918, 7.186, 6.283], [9.088, 2.141, 0.261], [6.465, 3.092, 4.461], [10.771, 1.74, 1.929], [5.768, 0.069, 9.099], [4.735, 7.375, 11.035], [3.311, 9.203, 10.626], [3.976, 1.699, 4.787], [10.967, 3.006, 4.381], [10.658, 8.559, 0.386], [8.205, 8.974, 2.707], [9.273, 7.423, 9.093], [2.166, 11.162, 10.151], [3.229, 3.621, 2.324], [6.57, 5.519, 0.523], [1.912, 4.667, 7.722], [8.316, 8.163, 0.512], [4.372, 4.787, 4.366], [3.786, 1.058, 2.249], [1.439, 9.755, 0.803], [1.045, 5.357, 0.719], [4.617, 10.347, 4.115], [2.937, 7.147, 7.968], [2.208, 2.174, 0.419], [10.283, 0.219, 7.765], [4.535, 5.94, 2.05], [11.1, 1.075, 10.863], [6.982, 6.164, 9.254], [7.956, 3.819, 10.215], [6.564, 5.306, 5.754], [8.372, 9.909, 5.12], [7.5, 0.905, 5.423], [0.01, 9.239, 8.727], [3.072, 9.055, 6.081], [9.433, 7.527, 4.474], [7.531, 7.354, 7.066], [4.77, 2.749, 0.398], [0.696, 8.0, 2.32], [4.494, 0.886, 7.284], [2.423, 7.237, 0.408], [10.355, 5.288, 5.596], [4.83, 3.409, 6.519], [2.309, 10.842, 4.149], [2.361, 2.335, 6.695], [6.356, 7.83, 1.819], [4.761, 9.086, 8.053], [10.265, 4.285, 2.242], [1.389, 2.375, 9.117], [10.232, 4.099, 10.798], [8.672, 2.328, 3.363], [6.845, 7.745, 4.623], [2.568, 5.453, 10.07], [10.543, 7.62, 6.819], [0.834, 7.218, 4.786], [5.476, 4.066, 9.726], [2.983, 8.253, 3.603], [7.116, 8.919, 9.102]], "Si": [[5.55, 4.151, 5.267], [7.707, 7.473, 8.671], [6.767, 4.9, 10.225], [10.569, 6.87, 5.396], [10.656, 5.042, 0.869], [3.505, 2.383, 1.344], [1.433, 1.413, 10.409], [1.379, 3.122, 7.689], [3.906, 2.085, 6.355], [3.687, 0.505, 3.759], [3.906, 8.119, 7.109], [10.168, 2.83, 2.978], [3.597, 5.036, 2.985], [1.673, 7.322, 3.418], [10.696, 7.699, 8.397], [7.86, 2.336, 4.772], [5.56, 6.653, 1.061], [3.237, 9.528, 4.545], [10.31, 3.672, 5.728], [6.464, 6.897, 5.937], [2.042, 5.978, 8.624], [6.139, 9.907, 8.254], [8.204, 8.555, 4.268]]}}, "structure_relaxed_by_dft": {"cubic_cell_side_angstrom": 11.183, "positions_angstrom": {"B": [[9.059, 3.34, 10.812], [7.512, 10.79, 5.799], [4.885, 2.97, 10.231], [0.576, 8.736, 1.144], [4.884, 1.004, 8.599], [3.477, 7.943, 11.041], [9.595, 7.682, 0.558], [0.052, 10.357, 8.234], [2.238, 10.048, 10.904], [1.999, 5.976, 0.006], [7.58, 8.303, 1.657], [10.307, 1.629, 0.655]], "O": [[11.063, 3.227, 7.079], [2.173, 5.816, 3.167], [8.754, 3.189, 5.838], [4.418, 2.038, 9.351], [0.571, 6.584, 8.985], [9.775, 6.365, 0.83], [6.783, 10.313, 6.851], [4.928, 7.178, 6.349], [9.068, 2.141, 0.278], [6.447, 3.104, 4.459], [10.754, 1.727, 1.949], [5.757, 0.081, 9.107], [4.708, 7.369, 11.011], [3.288, 9.212, 10.6], [3.969, 1.673, 4.789], [10.954, 3.004, 4.407], [10.638, 8.547, 0.371], [8.195, 8.926, 2.702], [9.287, 7.483, 9.104], [2.142, 11.181, 10.137], [3.208, 3.603, 2.355], [6.548, 5.525, 0.523], [1.932, 4.659, 7.695], [8.29, 8.122, 0.502], [4.37, 4.818, 4.361], [3.81, 1.055, 2.244], [1.413, 9.761, 0.776], [1.047, 5.333, 0.718], [4.627, 10.329, 4.105], [2.897, 7.159, 7.982], [2.189, 2.16, 0.442], [11.134, 0.285, 7.744], [4.478, 5.93, 2.011], [11.087, 1.1, 10.867], [7.004, 6.182, 9.263], [7.945, 3.831, 10.227], [6.552, 5.3, 5.775], [8.309, 9.924, 5.098], [7.473, 0.924, 5.444], [0.159, 9.171, 8.774], [3.071, 9.026, 6.056], [9.413, 7.544, 4.519], [7.554, 7.356, 7.068], [4.736, 2.795, 0.398], [0.69, 7.998, 2.296], [4.465, 0.891, 7.295], [2.386, 7.243, 0.358], [10.349, 5.304, 5.598], [4.8, 3.405, 6.511], [2.315, 10.825, 4.124], [2.333, 2.328, 6.687], [6.313, 7.83, 1.808], [4.714, 9.113, 8.068], [10.269, 4.274, 2.251], [1.405, 2.442, 9.15], [10.229, 4.083, 10.809], [8.661, 2.332, 3.381], [6.82, 7.732, 4.633], [2.576, 5.427, 10.069], [10.578, 7.626, 6.843], [0.815, 7.243, 4.773], [5.462, 4.098, 9.723], [2.978, 8.24, 3.574], [7.092, 8.929, 9.091]], "Si": [[5.529, 4.159, 5.27], [7.718, 7.494, 8.676], [6.763, 4.916, 10.226], [10.568, 6.888, 5.413], [10.66, 5.028, 0.872], [3.492, 2.382, 1.353], [1.416, 1.435, 10.406], [1.365, 3.121, 7.691], [3.877, 2.076, 6.351], [3.697, 0.487, 3.749], [3.884, 8.119, 7.128], [10.163, 2.825, 2.996], [3.57, 5.034, 2.985], [1.653, 7.323, 3.403], [10.729, 7.683, 8.423], [7.839, 2.349, 4.784], [5.521, 6.653, 1.045], [3.241, 9.509, 4.524], [10.297, 3.689, 5.745], [6.464, 6.892, 5.962], [2.038, 5.95, 8.626], [6.103, 9.918, 8.259], [8.176, 8.55, 4.271]]}}, "run_times": ["melt and quench on the learned potential PET-MAD-S 1.6 (with VASP's single points, to correct its pressure), 6 runs (96 to 104 atoms): 3,154 to 7,059 s each on 4 vCPUs (AMD EPYC, Intel Xeon).", "r²SCAN+rVV10 relaxation in VASP, 6 runs (96 to 104 atoms): 318 to 580 s each on 16 vCPUs (AMD EPYC).", "r²SCAN response to a field in VASP, 4 runs (96 to 104 atoms): 840 to 1,787 s each on 16 vCPUs (AMD EPYC).", "r²SCAN response to a field in VASP (again, by damped steps, as the Born charges had missed their sum rule), 4 runs (96 to 104 atoms): 1,014 to 2,680 s each on 16 vCPUs (AMD EPYC, Intel Xeon).", "r²SCAN+rVV10 force constants in VASP, 4 runs (96 to 104 atoms): 295 to 624 s each on 16 vCPUs (AMD EPYC).", "r²SCAN+rVV10 elastic constants in VASP, 6 runs (96 to 104 atoms): 568 to 901 s each on 16 vCPUs (AMD EPYC, Intel Xeon).", "HSE06 levels in VASP, 4 runs (96 to 104 atoms): 101 to 163 s each on 16 vCPUs (AMD EPYC, Intel Xeon).", "r²SCAN optical spectrum in VASP, 4 runs (96 to 104 atoms): 380 to 690 s each on 16 vCPUs (AMD EPYC, Intel Xeon)."]}